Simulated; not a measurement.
{"step": "Ru(CH2CHCHCH2)(PhEt)* → Ru(CH2CHCCH2)(PhEt)* + H*", "covered_by": "PhEt*, 2 in the cell, or 1.2 a nm²", "abbreviations": {"PhEt": "ethylbenzene, C8H10"}, "face": "Ru(10-15)", "about": "Part of a network of reactions for the thermal atomic layer deposition of Ru on itself. The slab was cut from the crystal at rev-vdW-DF2's lattice (a = 2.711, c = 4.276 Å), and is 7.2 Å thick, with its lowest 50% of atoms held. It has narrow (0001) terraces, between steps of both close-packed sorts. In rev-vdW-DF2's tests of this slab with Cl, CO and an adatom, a finer k-mesh than the energies' moved an energy of adsorption by up to 0.01 eV (0.6%), a wider cell (where the site was the same) by 0.01 eV (0.6%), and more held layers by 0.13 eV (7.0%), where the percentages are of those energies' mean size.", "method": "Plane-wave PAW DFT in our DFT code. rev-vdW-DF2 made the structures and vibrations, from starts that learned potentials proposed, and r²SCAN+rVV10, optB88-vdW and RPBE are single points on those structures. optB88-vdW is close kin to rev-vdW-DF2, so their agreement shows little. RPBE has no dispersion, so it binds large fragments too weakly, to the slab and to each other. A star marks what is adsorbed. Energies are electronic, with no zero-point energy unless they say so. PET-MAD ran with D3 dispersion. The slab is Ru100, with its lowest 50 atoms held, in a cell of 1.69 nm² by 25 Å, with a dipole correction. Its k-mesh is 2×2 shifted for structures and 2×2 shifted for energies, which are extrapolated from a Gaussian smearing of 0.2 eV. Each energy had a search for lower electronic states. rev-vdW-DF2's also tested for a magnet, and the other methods have spin only where it found one. In a bond or a structure the slab's atoms are marked (s) and the layer's (l), and z is from the slab's highest atom under the layer alone. Atoms count as bonded within 1.22 times the sum of their covalent radii plus 0.1 Å, and hollows of different stacking aren't told apart. Wavenumbers are with the slab held still, so by the reduced mass the stretch of a bond to one of its atoms is too low, by up to about half where that atom is much the lighter. The layer is held still too, so the stretch of a heavy atom's bond to one of its light atoms can be several times too low. The layer's copies are spectators, and whatever the equation names is added to them. Every structure has that same count, which stay whole on the slab but are arranged anew, and its energy is taken against the layer alone, as its own search arranged it, which needn't be the lowest way. What is added can squeeze the spectators into the rest of a small cell, which can cost more than on a wide face at this coverage. Only a metal atom that is added, bare or in a complex, may bond to spectators, and not if one of its ligands is their like. Any other bond to one counts as another species, and so as another step. Whether such a layer would form, or last at a process's temperature, isn't tested here. Each reactant and product is at its lowest found, in a cell of its own with the whole layer. But Ru(CH2CHCHCH2)(PhEt)* was sought by landing the free molecule, so a lower form may lie behind a barrier. A path may pass through such a form, and the values still count from the given one.", "the_layer_alone_in_rev-vdW-DF2": {"copies_by_their_bonds": {"C to 1 Ru (×5)": 2}}, "search": "The learned potential PET-MAD began 18 scans and 40 guesses with the bonds half made, tried tops in 64 further arrangements of the spectators, and refined the lowest. DFT tried 2 of its lowest paths, and a lower one may exist. Moves between sites, of the spectators too, are taken to be faster than the step.", "known_errors": ["Against 15 barriers of small molecules on Ru, Rh, Ir and NiAl, derived from measurements (three are those of functionals that match molecular beams, one of them RPBE), the mean absolute error was 0.41 eV (46% of the mean size) in rev-vdW-DF2, 0.50 (55%) in r²SCAN+rVV10, 0.35 (39%) in optB88-vdW and 0.16 (18%) in RPBE. On average rev-vdW-DF2 put the 7 from the gas 0.56 eV (77%) too low, the 5 splittings on the surface 0.29 eV (31%) too low and the 3 recombinations 0.28 eV (22%) too high. In rev-vdW-DF2, 29 differences between them of over 0.2 eV (0.87 on average) were 58% off, and 86% had the right sign. So rev-vdW-DF2 missed our pass mark (0.2 eV and 25%, with differences under 50% off and 85% right in sign). RPBE met it. Trends between faces are barely tested. No measured case had a halogen, a precursor or a large ligand, or was on Mo or a silicide.", "In all 26 whole reactions that were checked against tabulated enthalpies (of metal halides, carbonyls and RuO₄), all four methods put the way from the gaseous precursor to the film too far uphill, by a mean 1.6 to 1.9 eV a molecule (47% to 57% of the mean size). Their spread doesn't show this error, and how it's shared among the steps is unknown.", "That check is of clean faces. Among spectators only two values were checked, water's binding among O on Ru and CO's barrier to burning among O on Rh (with 0.44 of a layer, against the measured 0.5), and the mean absolute error was 0.18 eV (20% of the mean size) in rev-vdW-DF2, 0.33 (37%) in r²SCAN+rVV10, 0.18 (21%) in optB88-vdW and 0.27 (30%) in RPBE. These are too few for a pass.", "A lower arrangement may exist. A fragment that is no step's reactant has seldom had such a start.", "Of 161 random states and tops on covered faces, a search twice as long from another seed found one lower by over 0.1 eV for 29 (18%), by 1.12 eV at most, and only a higher one for 25. It found one for 1 of the 2 that had none.", "In 14 random cases with no spin in the narrower cells, VASP's r²SCAN+rVV10 gave the saddles' heights over their two ends within 0.008 eV of this program's on average (1.0% of their mean size), and 0.04 eV at worst."], "outcome": "The top is a saddle that was converged on DFT's forces, with a negative curvature along its mode. DFT relaxations from its two sides gave the structures before and after it. Those could stop at 0.05 eV/Å, so either may be a shelf and no true minimum.", "top_above_the_reactants_eV": {"covered": {"rev-vdW-DF2": 0.68, "r²SCAN+rVV10": 0.66, "optB88-vdW": 0.77, "RPBE": 0.63, "range": "0.14 eV, 20% of their mean size (0.11 eV without RPBE)"}}, "top_above_the_free_molecule_eV": {"covered": {"rev-vdW-DF2": -4.3, "r²SCAN+rVV10": -4.8, "optB88-vdW": -4.09, "RPBE": -0.99, "range": "3.81 eV, 107% of their mean size (0.71 eV without RPBE)", "signs": "agree"}, "clean": {"rev-vdW-DF2": -4.59, "r²SCAN+rVV10": -5.13, "optB88-vdW": -4.37, "RPBE": -1.72}}, "rise_of_the_top_from_the_clean_face_eV": {"rev-vdW-DF2": 0.28, "r²SCAN+rVV10": 0.33, "optB88-vdW": 0.28, "RPBE": 0.74, "range": "0.46 eV, 113% of their mean size (0.05 eV without RPBE)", "signs": "agree"}, "entrance": "PET-MAD pressed the molecule through the layer onto the slab and lifted it off in several ways, and DFT relaxed only the highest point of the lowest one or two, with the height of its centre held and springs that keep its bonds from stretching far, which can raise it. A point whose layer then moved by over 0.8 Å is passed over, so the easiest way in may be lower. It lay 5.2 Å from the slab, and at -0.34 eV against the free molecule in rev-vdW-DF2. So no clear barrier over the gas was seen, but the potential may hide one further in. The layer moved by up to 0.5 Å in that relaxation, so a point further in may lie higher.", "rates": {"about": "By transition-state theory, at kT/h over the highest in free energy of the top and the two sides, with no tunnelling, diffusion or count of equivalent paths. Where two fragments meet, a constant is per site, and is to be multiplied by both coverages. The adsorbate's atoms vibrate harmonically on a rigid slab, with imaginary modes and those under 50 cm⁻¹ raised to that, which understates the entropy of what is loosely bound. They leave out the layer's own vibrations and the entropy of its arrangements. The products apart have no energy here, so no rise to them is counted.", "°C": [200, 300, 400], "forward": {"rev-vdW-DF2_zero_point_change_to_the_top_eV": -0.14, "rev-vdW-DF2_prefactor_over_the_top_at_300_°C_per_s": "1.3e+13", "log10_rate_constant_per_s": {"rev-vdW-DF2": [7.4, 8.4, 9.2], "r²SCAN+rVV10": [7.5, 8.5, 9.3], "optB88-vdW": [6.3, 7.6, 8.5], "RPBE": [7.9, 8.9, 9.6], "range": [1.6, 1.3, 1.1], "range_without_RPBE": [1.2, 0.9, 0.8]}}, "from_the_gas": {"about": "Of an ideal gas that is trapped at every collision, and then either leaves or takes this step, on 15 sites a nm². It assumes a free way to where the path begins, which may be a ready hole in the layer, so the real chance may be orders of magnitude lower.", "collisions_per_site_and_s_at_10_Pa": [5000.0, 4500.0, 4200.0], "log10_chance_per_collision_if_the_way_in_is_free": {"rev-vdW-DF2": [0.0, 0.0, 0.0], "r²SCAN+rVV10": [0.0, 0.0, 0.0], "optB88-vdW": [0.0, 0.0, 0.0], "RPBE": [0.0, 0.0, 0.0], "range": [0.0, 0.0, 0.0], "range_without_RPBE": [0.0, 0.0, 0.0]}}}, "in_rev-vdW-DF2": {"apart": {"Ru(CH2CHCHCH2)(PhEt)*": "Ru to 5 Ru; C to 1 Ru (×7); C to 2 Ru"}, "along_the_path": {"before": {"eV_against_the_top_on_the_structures_mesh": -0.66, "parting_C7–H8_Å": 1.1, "bonded": "Ru to 5 Ru; C to 1 Ru (×7); C to 2 Ru"}, "top": {"eV_against_the_top_on_the_structures_mesh": 0.0, "parting_C7–H8_Å": 1.61, "bonded": "Ru to 5 Ru; C to 1 Ru (×6); C to 2 Ru (×2); H to 1 Ru"}, "after": {"eV_against_the_top_on_the_structures_mesh": -0.46, "parting_C7–H8_Å": 2.8, "bonded": "Ru to 5 Ru; C to 1 Ru (×6); C to 2 Ru (×2); H to 3 Ru"}}, "at_the_top": {"bonds_to_the_slab_Å": {"Ru1–Ru(s)": [2.51, 2.53, 2.58, 2.66, 2.75], "C2–Ru(s)": [2.22], "C5–Ru(s)": [2.1], "C7–Ru(s)": [2.07, 2.25], "H8–Ru(s)": [1.67], "C19–Ru(s)": [2.35], "C20–Ru(s)": [2.15], "C22–Ru(s)": [2.46, 2.53], "C24–Ru(s)": [2.2], "C26–Ru(s)": [2.35]}, "own_bonds_Å": {"C2–C5": 1.44, "C5–C7": 1.46, "Ru1–C9": 2.18, "C7–C9": 1.49, "C12–C16": 1.53, "C16–C19": 1.51, "C19–C20": 1.43, "C20–C22": 1.44, "C22–C24": 1.45, "C24–C26": 1.43, "Ru1–C28": 2.18, "C19–C28": 1.45, "C26–C28": 1.45}, "bader_charge_e": -0.94, "bader_charges_e": {"Ru1": 0.25, "C2": -0.14, "C5": -0.16, "C7": -0.23, "C9": -0.17, "C12": 0.03, "C16": 0.06, "C19": -0.08, "C20": -0.12, "C22": -0.13, "C24": -0.1, "C26": -0.11, "C28": -0.11}, "work_function_eV": {"the_layer_alone": 3.91, "with_it": 3.52}, "wavenumbers_cm-1": "804i 47 52 92 105 118 136 147 165 176 182 201 206 221 254 268 289 324 344 396 432 435 475 483 490 517 539 558 589 596 639 659 714 726 761 765 811 825 827 849 872 902 906 939 948 954 968 1007 1034 1047 1070 1091 1119 1123 1160 1165 1204 1265 1278 1295 1330 1343 1351 1355 1381 1405 1410 1413 1429 1440 1449 1792 2521 2809 2850 2925 2935 2954 2960 3000 3004 3012 3014 3031 3053 3093 3098", "to_the_nearest_spectators_Å": ["H25–H(l) 1.99", "H18–H(l) 2.03"], "structure_Å": "Ru1 0.00 0.00 0.57; C2 -3.46 -3.48 2.27; H3 -3.58 -2.51 2.77; H4 -4.14 -4.26 2.62; C5 -2.17 -3.87 1.80; H6 -1.79 -4.93 1.93; C7 -1.28 -2.88 1.19; H8 0.07 -3.68 0.85; C9 -0.85 -1.59 1.80; H10 0.08 -1.79 2.36; H11 -1.60 -1.20 2.52; C12 -0.34 3.26 4.19; H13 0.51 3.94 4.33; H14 -1.25 3.77 4.53; H15 -0.18 2.38 4.84; C16 -0.47 2.83 2.72; H17 -0.66 3.72 2.08; H18 -1.35 2.18 2.59; C19 0.75 2.11 2.21; C20 1.92 2.89 1.91; H21 1.94 3.96 2.10; C22 3.14 2.21 1.55; H23 4.05 2.82 1.46; C24 3.28 0.79 1.80; H25 4.29 0.42 1.99; C26 2.14 0.04 2.23; H27 2.29 -0.93 2.69; C28 0.86 0.68 2.46; H29 0.22 0.27 3.24; Ru(s) -0.70 1.27 -1.49; Ru(s) 0.66 -1.24 -1.51; Ru(s) -1.99 -1.05 -0.69; Ru(s) 1.29 2.34 -0.07; Ru(s) 2.58 -0.09 -0.08; Ru(s) -3.20 -3.24 0.09; Ru(s) -0.60 -3.49 -0.67; Ru(s) 3.85 2.15 -0.88; H(l) 4.38 -1.50 2.51; H(l) -3.11 2.36 1.59"}}, "doubts": ["Some of these results are doubtful; see the notes after them."], "notes_on_the_results": {"doubts": ["Ru(CH2CHCHCH2)(PhEt)* has a ring that lies on the surface, and holds its Ru by only one carbon, so it's well on the way to splitting.", "Ru(CH2CHCHCH2)(PhEt)* on the clean face has a ring that lies on the slab, and holds its Ru by only one carbon, so it's well on the way to splitting."]}, "run_times": ["a search for a fragment's layers with the learned potential PET-MAD (190 atoms): 4,506 s on 16 vCPUs (AMD EPYC).", "anneals by molecular dynamics, and relaxations with a learned potential, and not DFT (136 atoms): 120 s on one shared H100.", "relaxations with a learned potential, and not DFT (136 atoms): 1 s on one shared H100.", "rev-vdW-DF2 relaxation of a slab in our DFT code, 4 runs (136 atoms): 433 to 1,230 s each on 16 vCPUs (AMD EPYC).", "rev-vdW-DF2 single point on a slab in our DFT code, with a search for lower electronic states, 4 runs (136 to 165 atoms): 95 to 951 s each on 16 vCPUs (AMD EPYC, Intel Xeon).", "a search for a fragment's poses with the learned potential PET-MAD (129 atoms): 3,362 s on 16 vCPUs (Intel Xeon).", "a search for a step's saddles with the learned potential PET-MAD, 2 runs (129 to 165 atoms): 2,372 to 2,475 s each on 16 vCPUs (AMD EPYC).", "a search for a fragment's poses among spectators with the learned potential PET-MAD (165 atoms): 4,113 s on 16 vCPUs (Intel Xeon).", "rev-vdW-DF2 search for a saddle and its ends in our DFT code, with the learned potential PET-MAD choosing the steps (165 atoms): 3,460 s on 16 vCPUs (Intel Xeon).", "r²SCAN+rVV10 single point on a slab in our DFT code, with a search for lower electronic states, 2 runs (136 to 165 atoms): 467 to 475 s each on 16 vCPUs (Intel Xeon).", "optB88-vdW single point on a slab in our DFT code, with a search for lower electronic states, 2 runs (136 to 165 atoms): 86 to 199 s each on 16 vCPUs (AMD EPYC, Intel Xeon).", "RPBE single point on a slab in our DFT code, with a search for lower electronic states, 2 runs (136 to 165 atoms): 72 to 168 s each on 16 vCPUs (AMD EPYC, Intel Xeon).", "rev-vdW-DF2 force constants of an adsorbate by finite differences in our DFT code, 5 runs (165 atoms): 1,270 to 4,433 s each on 16 vCPUs (AMD EPYC, Intel Xeon)."]}